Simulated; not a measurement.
{"formula": "Y3NiIn5", "space_group": "P-62m", "property": "electric field gradients and quadrupole couplings", "method": {"name": "r²SCAN", "program": "our DFT code", "known_error": "In our tests on 74 crystals, 83 quadrupole couplings of various elements lay typically 10% from the measured ones, and within 25% four times in five, though small ones can be far off."}, "notes": ["The gradients are for atoms at rest. Vzz is the tensor's principal value of largest size. A coupling is the size of eQVzz/h, for the isotope's tabulated quadrupole moment Q (Stone, IAEA, INDC(NDS)-0833, 2021). A site's number counts its element's sites in the structure's order.", "Spin–orbit coupling is left out, which can move the gradients at and beside In. In our tests it moved some heavy elements' by next to nothing, and Bi's in Bi₂Se₃ by over half.", "The gradient at Ni is less sure than the known error says. In our repeats of gradients over 0.3 × 10²¹ V/m² that passed our other checks, our DFT code's and VASP's sizes differed by over a quarter at 17 of 48 sites of Ni and 12 of 44 of Ir, against 4% of all others."], "caution": "Some of these results are doubtful; see the notes after them.", "values": {"sites": {"Y": {"Vzz_1e21_V_per_m2": -3.1, "asymmetry": 0.27}, "Ni": {"Vzz_1e21_V_per_m2": 2.56, "asymmetry": 0.0, "isotope": "61Ni", "quadrupole_coupling_size_MHz": 10.0, "highest_NQR_line_MHz": 5.01}, "In1": {"Vzz_1e21_V_per_m2": -13.8, "asymmetry": 0.0, "Vzz_axis": "along c", "isotope": "115In", "quadrupole_coupling_size_MHz": 258, "highest_NQR_line_MHz": 43.0}, "In2": {"Vzz_1e21_V_per_m2": -8.94, "asymmetry": 0.67, "Vzz_axis": "along c", "isotope": "115In", "quadrupole_coupling_size_MHz": 167, "highest_NQR_line_MHz": 26.8}}}, "structure": {"cell": {"a": 7.444, "c": 4.401}, "sites": [["Y", "3f", 0.3914, 0, 0], ["Ni", "1a", 0, 0, 0], ["In", "2d", "1/3", "2/3", 0.5], ["In", "3g", 0.7644, 0, 0.5]], "relaxed_in": "r²SCAN", "starting_structure": "a guess, made by putting other elements into another crystal's structure, and relaxing or resizing it with learned potentials"}, "ground_state": {"method": "r²SCAN", "program": "our DFT code", "energy_above_hull_meV_per_atom": 0, "magnetic_order": "none"}, "notes_on_the_results": {"notes": ["By Löwdin's projections, In1's p orbital along the axis of Vzz holds 0.99 electrons, and the two across it 0.75 each on average; In2's p orbital along the axis of Vzz holds 0.93 electrons, and the two across it 0.72 each on average. These counts move charge from anions to cations, so they compare only between sites with like neighbours, and to about 0.03 electron. In our tests such counts followed large changes of a gradient, but not always those of about 10%.", "At Y and Ni, a coarser mesh of k-points may change the gradient by up to a quarter, or by 0.04 × 10²¹ V/m² where it is small."]}, "run_times": {"this_property": ["Our DFT code, r²SCAN single point with electric field gradients (9 atoms, 2,299 k-points): 22 s on 16 vCPUs (AMD EPYC).", "Our DFT code, r²SCAN single point with electric field gradients (9 atoms, 1,215 k-points): 47 s on 4 vCPUs (AMD EPYC).", "Our DFT code, r²SCAN single point (9 atoms, 539 k-points): 34 s on 4 vCPUs (AMD EPYC).", "Together these used 11 vCPU-minutes."]}}